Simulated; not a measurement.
{"formula": "Cu2FeGeS4", "space_group": "I-42m", "property": "electric field gradients and quadrupole couplings", "method": {"name": "r²SCAN", "program": "dft", "known_error": "In our tests on 74 crystals, none a known magnet or with a U, 83 quadrupole couplings lay typically 10% from the measured ones, but small ones can be far off, and in four salts with nearly degenerate d orbitals Fe's Mössbauer splittings were mostly 1.6 to 3 times too large."}, "notes": ["The gradients are for atoms at rest. Vzz is the tensor's principal value of largest size. A coupling is the size of eQVzz/h, for the isotope's tabulated quadrupole moment Q (Stone, IAEA, INDC(NDS)-0833, 2021).", "The gradients are those of the magnetic state, whose order, uneven filling of the orbitals or slight distortion can give a site a gradient or an asymmetry that the structure's symmetry forbids. Where it makes a site's atoms differ, the largest is given. An NQR line leaves out the hyperfine field of that order, which would split it.", "The remaining notes are on the crystal's structure and ground state.", "r²SCAN can choose the wrong magnetic order, or give one to a crystal that really has none."], "caution": "The crystal's structure or ground state is in some doubt; see the notes after the results.", "values": {"sites": {"Cu": {"Vzz_1e21_V_per_m2": -1.1, "asymmetry": 0.08, "Vzz_axis": "along c", "isotope": "63Cu", "quadrupole_coupling_size_MHz": 5.83, "highest_NQR_line_MHz": 2.92}, "Fe": {"Vzz_1e21_V_per_m2": -11.1, "asymmetry": 0.02}, "Ge": {"Vzz_1e21_V_per_m2": 0.58, "asymmetry": 0.12, "isotope": "73Ge", "quadrupole_coupling_size_MHz": 2.73, "highest_NQR_line_MHz": 0.455}, "S": {"Vzz_1e21_V_per_m2": 12.2, "asymmetry": 0.04, "isotope": "33S", "quadrupole_coupling_size_MHz": 20.5, "highest_NQR_line_MHz": 10.3}}}, "structure": {"cell": {"a": 5.313, "c": 10.435}, "sites": [["Cu", "4d", 0, 0.5, 0.25], ["Fe", "2a", 0, 0, 0], ["Ge", "2b", 0, 0, 0.5], ["S", "8i", 0.2453, 0.2453, 0.374]], "relaxed_in": "r²SCAN", "starting_structure": "a measured one from the Crystallography Open Database"}, "ground_state": {"method": "r²SCAN", "program": "dft", "energy_above_hull_meV_per_atom": 0, "magnetic_order": "antiferromagnetic"}, "notes_on_the_results": {"notes": ["By Löwdin's projections, Cu's d orbitals hold 9.78 electrons, and dxy + dx²−y² − (dxz + dyz)/2 − dz² is −0.02, with z along the axis of Vzz. These counts move charge from anions to cations, so they compare only between sites with like neighbours, and to about 0.03 electron. A positive imbalance makes Vzz more positive, but uneven p orbitals, which aren't counted, often outweigh it.", "The remaining notes are on the crystal's structure and ground state.", "Without a U, the gap in r²SCAN of a compound with moments on an open d shell can be several times too narrow."]}, "run_times": {"this_property": ["r²SCAN single point with electric field gradients (16 atoms, 128 k-points, spin-polarised): 45 s on 16 vCPUs (AMD EPYC).", "r²SCAN single point (16 atoms, 128 k-points, spin-polarised): 94 s on 16 vCPUs (AMD EPYC).", "Together these used 37 vCPU-minutes."]}}